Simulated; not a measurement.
{"formula": "MgCdS2", "space_group": "P-4m2", "property": "surface energy and band edges", "of": {"face": "(1 1 4)", "termination": "MgCdS2, with MgCdS2 at 2.04 Å beneath it as cut"}, "method": {"name": "r²SCAN on a slab, with HSE06 for the band edges that are marked so", "program": "dft", "known_error": "In our tests on ten faces, ionisation energies were on average 0.4 eV off in HSE06 and 0.8 in r²SCAN, and up to 1.1 and 1.7 too low (MgO), and seven faces' affinities 0.3 and 0.4 eV off on average, and up to 0.9 and 1.2; the surface energy is untested."}, "notes": ["The slab is bare and stoichiometric. A learned potential (PET-OMat) chose its cut and starting positions, from which r²SCAN relaxed it, with its middle held. A reconstruction may have been missed.", "The remaining notes are on the crystal's structure and ground state.", "The gap in r²SCAN is typically 20 to 30% too narrow, by our tests."], "values": {"surface_energy_J_per_m2": 0.57, "ionisation_energy_eV": 6.45, "electron_affinity_eV": 3.97, "ionisation_energy_hse06_eV": 6.83, "electron_affinity_hse06_eV": 3.83, "gap_at_face_eV": 2.48, "tensile_surface_stress_averaged_over_directions_N_per_m": 0.0, "outer_atoms_move_out_from_slab_middle_A": {"S": {"least": 0.03, "greatest": 0.19}, "Cd": -0.42, "Mg": -0.4}}, "structure": {"cell": {"a": 4.084, "c": 11.513}, "sites": [["Mg", "2g", 0, 0.5, 0.1194], ["Cd", "2g", 0, 0.5, 0.6309], ["S", "1a", 0, 0, 0], ["S", "1d", 0, 0, 0.5], ["S", "2f", 0.5, 0.5, 0.2376]], "relaxed_in": "r²SCAN", "starting_structure": "a calculated one from the Alexandria database", "slab": {"atoms": 72, "thickness_A": 18.3, "surface_cell": {"a": 5.78, "b": 16.31, "gamma": 90.0}}}, "ground_state": {"method": "r²SCAN", "program": "dft", "energy_above_hull_meV_per_atom": 19, "magnetic_order": "none"}, "notes_on_the_results": {"notes": ["The cut breaks 4.2 Cd–S (2.54 Å) and 4.2 Mg–S (2.45 to 2.46 Å) bonds per nm², for the two new faces together."]}, "run_times": {"this_property": ["The learned potential PET-OMat, first guess at the structure, which DFT may not use (8 atoms): 9 s on 4 vCPUs (AMD EPYC).", "The learned potential PET-OMat, screening and relaxations of candidate slabs, 3 runs (at most 128 atoms): from 20 s (1 face) to 5.3 min (14 faces) on 16 vCPUs (AMD EPYC), summing to 6.0 min.", "r²SCAN single point, 4 runs (cell with vacuum): from 16 s (40 atoms, 10 k-points) to 63 s (72 atoms, 8 k-points) on 16 vCPUs (AMD EPYC), summing to 2.1 min.", "r²SCAN single point, 10 runs: from 12 s (8 atoms, 60 k-points) to 83 s (32 atoms, 16 k-points, cell with vacuum) on 4 vCPUs (Intel Xeon), summing to 6.5 min.", "r²SCAN relaxation in a fixed cell, 5 runs (cell with vacuum): from 20 s (32 atoms, 9 k-points, 5 steps) to 40 s (48 atoms, 3 k-points, 5 steps) on 16 vCPUs, summing to 2.4 min.", "r²SCAN relaxation in a fixed cell (16 atoms, 9 k-points, cell with vacuum, 4 steps): 25 s on 4 vCPUs (Intel Xeon).", "r²SCAN single point with band energies, 3 runs (cell with vacuum): from 46 s (32 atoms, 16 k-points, bands at 24 k-points) to 2.7 min (72 atoms, 8 k-points, bands at 18 k-points) on 16 vCPUs (Intel Xeon), summing to 4.5 min.", "r²SCAN single point with band energies, 2 runs (8 atoms, bands at 1 k-point): 8 s (36 k-points) and 12 s (50 k-points) on 4 vCPUs (Intel Xeon).", "HSE06 single point, 4 runs: from 11 s (8 atoms, 50 k-points) to 2.4 min (48 atoms, 3 k-points, cell with vacuum) on 16 vCPUs, summing to 3.8 min.", "Together these used 5.5 vCPU-hours.", "These runs were for 3 cuts of its faces together."]}}